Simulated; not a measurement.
{"formula": "Ca3ZnGe5O14", "space_group": "P321", "property": "electronic permittivity and Born charges", "method": {"name": "HSE06 perturbation theory, with the ions held, on the structure from r²SCAN", "program": "dft", "known_error": "In our tests of HSE06 on 19 crystals without moments, the electronic permittivity was typically 2% from the measured one, and at worst 35% too low."}, "notes": ["The indices and the reflectance, at normal incidence, hold well below the gap and above the vibrations, and the polarisability is by Clausius and Mossotti's relation. A single permittivity is a mean over directions, and the single index and the reflectance follow from the mean electronic permittivity. The principal indices are listed lowest first, and the birefringence is their spread.", "Tensors have x along a and y in the plane of a and b, and a Born tensor is that of the atom at its site's listed position, with a row for each direction of the field. An element's sites are numbered in the structure's order.", "The structure's stability wasn't tested in HSE06.", "The remaining notes are on the crystal's structure and ground state.", "The gap in r²SCAN is typically 20 to 30% too narrow, by our tests."], "caution": "Some of these results are doubtful; see the notes after them.", "values": {"electronic_permittivity": 3.21, "refractive_index": 1.79, "principal_refractive_indices": [1.791, 1.791, 1.793], "birefringence": 0.003, "reflectance_below_the_gap": 0.08, "electronic_polarisability_Å3_per_formula_unit": 28.6, "electronic_permittivity_tensor": [[3.21, 0, 0], [0, 3.21, 0], [0, 0, 3.22]], "born_charges_e": [{"site": "Ca", "mean": 2.54, "tensor": [[2.59, 0, 0], [0, 2.35, -0.11], [0, -0.16, 2.69]]}, {"site": "Zn", "mean": 2.29, "tensor": [[1.97, 0, 0], [0, 1.97, 0], [0, 0, 2.94]]}, {"site": "Ge1", "mean": 3.18, "tensor": [[3.37, 0.08, 0], [-0.08, 3.37, 0], [0, 0, 2.81]]}, {"site": "Ge2", "mean": 3.49, "tensor": [[3.94, 0, 0], [0, 3.58, -0.5], [0, 0.1, 2.95]]}, {"site": "O1", "mean": -1.73, "tensor": [[-1.63, 0.03, 0], [-0.03, -1.63, 0], [0, 0, -1.95]]}, {"site": "O2", "mean": -1.92, "tensor": [[-1.9, -0.03, -0.34], [-0.03, -1.87, -0.11], [-0.39, 0.04, -2.0]]}, {"site": "O3", "mean": -1.96, "tensor": [[-2.7, 0.32, -0.09], [0.3, -1.58, 0.18], [-0.04, 0.21, -1.6]]}]}, "structure": {"cell": {"a": 8.013, "c": 5.071}, "sites": [["Ca", "3e", 0.4138, 0, 0], ["Zn", "1a", 0, 0, 0], ["Ge", "2d", "1/3", "2/3", 0.5229], ["Ge", "3f", 0.7598, 0, 0.5], ["O", "2d", "1/3", "2/3", 0.1864], ["O", "6g", 0.0845, 0.2318, 0.258], ["O", "6g", 0.1434, 0.6797, 0.6848]], "relaxed_in": "r²SCAN", "starting_structure": "a calculated one from the Alexandria database"}, "ground_state": {"method": "r²SCAN", "program": "dft", "energy_above_hull_meV_per_atom": 25, "magnetic_order": "none"}, "notes_on_the_results": {"notes": ["Those differ slightly, which adds to the error of any difference between the runs, and can by itself fail a check.", "The field's first k-mesh was too coarse, so HSE06's response is from a finer one."]}, "run_times": {"this_property": ["HSE06 single point (23 atoms, 9 k-points): 10 s on 16 vCPUs (AMD EPYC).", "HSE06 DFPT permittivity and Born charges with their ground state (23 atoms, 9 k-points): 5.2 min on 16 vCPUs (AMD EPYC).", "r²SCAN DFPT permittivity and Born charges with their ground state (23 atoms, 9 k-points): 95 s on 4 vCPUs (AMD EPYC).", "r²SCAN DFPT permittivity and Born charges with their ground state (23 atoms, 36 k-points, further k-points of its own for the field's response): 24 s on 16 vCPUs (AMD EPYC).", "HSE06 DFPT permittivity and Born charges with their ground state (23 atoms, 36 k-points, further k-points of its own for the field's response): 65 s on 32 vCPUs (AMD EPYC).", "Together these used 2.2 vCPU-hours."]}}